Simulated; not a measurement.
{"material": "amorphous Al₃₅Hf₂₄Si₂₄Zr₁₇ oxynitride with 9% N", "nominal_atomic_percent": {"Al": 12.74, "Hf": 8.74, "N": 5.72, "O": 57.87, "Si": 8.74, "Zr": 6.19}, "how_its_cells_were_made": "The learned potential PET-MAD-S 1.6 cooled 6 melts of about 99 atoms (starting temperature 4000 to 4400 K) at 87 to 96 K/ps, with its pressure corrected to DFT's, to 45% of their starting temperature, and then to 300 K in a few ps. VASP, in r²SCAN+rVV10 without spin, then relaxed each glass's atoms and volume at 0 K. Springs kept the hot anions from pairing. So fast a quench leaves more disorder than a real glass has, and the composition may really crystallise or unmix.", "cell": "Number 4 of 6. One cell's values scatter about the glass's.", "atoms_in_the_cell": {"Al": 13, "Hf": 8, "N": 5, "O": 56, "Si": 8, "Zr": 6}, "structure": {"method": "A learned potential's quench, last relaxed in r²SCAN+rVV10 by our DFT code.", "cubic_cell_side_angstrom": 10.588, "positions_angstrom": {"Al": [[6.48, 9.79, 4.03], [8.48, 3.76, 5.33], [3.15, 5.85, 2.9], [2.01, 9.34, 10.01], [8.05, 6.74, 2.7], [7.67, 4.91, 8.07], [7.8, 7.55, 8.94], [2.64, 6.57, 8.44], [8.16, 2.04, 7.82], [8.01, 6.92, 5.86], [1.27, 8.65, 5.06], [3.52, 0.92, 0.09], [6.72, 9.4, 0.57]], "Hf": [[4.81, 3.05, 8.55], [0.19, 5.84, 4.66], [5.55, 2.09, 5.63], [0.19, 1.06, 6.16], [10.04, 0.1, 3.1], [4.47, 7.49, 5.45], [3.25, 4.5, 5.93], [0.09, 6.81, 0.38]], "N": [[0.59, 9.11, 3.41], [0.81, 6.22, 8.87], [6.73, 3.59, 4.78], [0.45, 7.36, 6.0], [4.28, 5.44, 4.33]], "O": [[9.25, 0.16, 5.04], [7.72, 0.13, 3.04], [9.9, 10.25, 1.17], [3.74, 5.91, 9.6], [1.77, 1.52, 7.39], [3.53, 4.89, 1.52], [1.31, 4.5, 5.58], [3.46, 10.27, 9.37], [6.71, 5.67, 3.02], [0.52, 9.85, 9.2], [9.02, 1.47, 9.18], [2.8, 2.27, 9.74], [0.47, 3.31, 8.66], [3.72, 7.42, 2.26], [2.84, 8.09, 4.51], [5.03, 3.9, 6.78], [2.31, 8.33, 8.42], [9.08, 2.1, 2.09], [1.23, 2.94, 2.3], [0.34, 4.71, 0.28], [9.6, 4.2, 4.01], [5.53, 6.6, 0.86], [6.32, 6.4, 5.52], [2.91, 3.87, 7.94], [5.1, 9.27, 1.19], [3.65, 2.66, 4.89], [9.04, 4.83, 9.14], [1.37, 5.92, 3.07], [1.6, 8.03, 0.61], [7.45, 0.41, 0.58], [5.27, 4.02, 10.57], [5.54, 8.32, 3.64], [3.04, 0.05, 3.45], [6.96, 3.25, 8.22], [5.23, 1.58, 10.18], [7.35, 9.09, 5.47], [8.61, 7.64, 7.36], [9.27, 2.53, 6.45], [8.84, 6.92, 4.29], [3.95, 2.03, 1.61], [6.53, 2.48, 1.86], [4.54, 1.4, 7.42], [9.42, 7.84, 9.82], [3.4, 6.36, 6.82], [7.22, 8.11, 1.81], [9.37, 10.1, 7.35], [5.55, 0.57, 4.46], [7.31, 9.12, 9.55], [1.41, 9.92, 6.3], [2.32, 10.46, 0.9], [9.39, 6.05, 1.78], [0.76, 1.35, 4.3], [6.76, 6.22, 8.7], [8.45, 5.17, 6.43], [7.25, 0.9, 6.73], [4.54, 9.09, 6.6]], "Si": [[1.93, 2.71, 8.48], [7.66, 1.32, 1.9], [5.35, 7.83, 1.99], [8.21, 10.24, 6.21], [5.28, 2.6, 0.87], [0.03, 4.74, 9.23], [4.47, 5.48, 0.36], [6.02, 5.13, 4.38]], "Zr": [[2.66, 1.9, 3.32], [3.25, 10.26, 7.41], [10.19, 3.86, 2.07], [0.1, 8.13, 7.8], [2.41, 9.04, 2.45], [9.24, 10.29, 9.9]]}}, "density": {"method": "The volume that VASP's r²SCAN+rVV10 gave after the learned potential's quench.", "known_error": "It was 4% from the measured density (root mean square) in 45 oxide glasses and dense films.", "g_per_cm3": 4.92}, "thermal_conductivity": {"method": "Calculated by the harmonic theory of Allen and Feldman, in r²SCAN+rVV10 without spin, by our plane-wave PAW DFT code. That relaxed the cell's atoms again at its volume, to 0.003 eV/Å, and found its force constants by perturbation theory, at 500 eV and Γ. They were interpolated to 4×4×4 wavevectors, with the long-ranged forces of the Born charges. A mode's diffusivity sums its couplings to the others by the heat flux, and we gave that sum's delta function a Gaussian's standard deviation of 1.4 meV, which is four spacings of the lower half of the modes. The modes have Bose–Einstein statistics, and the structure is frozen at every temperature. Anharmonicity, the long free paths of sound waves, any electrons' heat and a film's interfaces are left out.", "known_error": "It usually reads low, and it failed its check on films. For about 55 bulk oxide glasses at room temperature, it gave a median 0.8 of the measured value, and 0.65 to 1.1 for eight in ten. About a quarter of those were measured as diffusivities, which we multiplied by our own heat capacities. For 19 oxide and nitride films the median was 0.8 too, but that range was 0.5 to 1.6, and it predicted the changes between one laboratory's films no better than assuming none. In–Zn and In–Ga–Zn oxides read 0.45 to 0.75, and no oxide of Hf or Zr could be checked. Other temperatures are nearly unchecked, and the cold values can be much lower still, as Si₃N₄'s was at 100 K.", "at_300_k_w_per_m_k": 0.817, "along_x_y_and_z_at_300_k_w_per_m_k": [0.801, 0.844, 0.805], "by_temperature_w_per_m_k": {"100 K": 0.377, "150 K": 0.538, "200 K": 0.659, "250 K": 0.749, "300 K": 0.817, "400 K": 0.906, "500 K": 0.959, "600 K": 0.992}}, "dielectric_response": {"method": "Perturbation theory in r²SCAN+rVV10 by our DFT code, on a shifted 2×2×2 mesh, with the ions' part from the harmonic modes at Γ. One soft mode can dominate that part in a cell.", "known_error": "These weren't themselves checked against measurements. In 356 oxide cells both constants were a median 2% above those of a method in VASP, whose static constant erred by about 25% against measured oxides. That one was 1.6 to 1.8 times too high for five of nine films with much La or Zr, and only 0.4 to 0.6 of the four highest measured constants, those of Nb₂O₅, SrTa₂O₆, LaLuO₃ and a bismuth borate.", "electronic_dielectric_constant": 3.49, "static_dielectric_constant": 11.3, "mean_born_charges_e": {"Al": 2.83, "Hf": 4.59, "N": -2.53, "O": -2.08, "Si": 3.4, "Zr": 4.75}}, "run_times": ["r²SCAN+rVV10 relaxation, perturbation theory with a field and Allen–Feldman sums in our DFT code (96 atoms): 499 s on 16 vCPUs (AMD EPYC)."]}